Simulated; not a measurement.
{"material": "amorphous WO₃", "defect": "interstitial Cl", "method": "These results are calculated by density functional theory, in the hybrid HSE06 unless a key names another functional. The film is modelled by 6 periodic cells, with no surface, which were chosen from 7 for a low energy and a wide gap. First the learned potential PET-MAD-S 1.6 quenched them from the melt at about 70 K/ps, with springs to keep hot anions from pairing. r²SCAN then aged each by keeping whichever of over 100 local disturbances lowered it, and r²SCAN+rVV10 relaxed it to zero stress. Plain r²SCAN then relaxed its atoms once more. Each site is a random hollow of a cell. The film only relaxes about the defect, and isn't melted or annealed with it, so an impurity that was there during growth may be bonded otherwise. The search can move the defect by a bond or more, and to another place at each charge. Our plane-wave PAW DFT code relaxed each charge at fixed volume and spin, first in r²SCAN (500 eV) from distorted starts and from the neighbouring charges' structures, and then in HSE06 (450 eV) from the best of those, at Γ. Spin–orbit coupling and zero-point motion are left out. Charged cells have Kumagai and Oba's correction, and vertical levels that of Gake et al., both in our own code, with the film's dielectric constants from perturbation theory in r²SCAN, at Γ in one to three of its cells.", "known_error": "In our tests, mostly on vacancies, H and main-group guests in oxides and nitrides, a site's thermodynamic level in HSE06 moved by 0.05 eV in VASP at the same structures (root mean square), by 0.2 in a cell four times as large, and by 0.2 with 60% more starts, which moved a mean of six sites by 0.1. Most hardly moved, and a few by 1 eV or more. Those starts moved HSE06's vertical levels by 0.4 eV, and formation energies in both HSE06 and r²SCAN by 0.2, apart from two sites in Si₃N₄. Where we compared them, HSE06's gaps of such cells lay from about 1.5 eV under measured ones (SiO₂ and AlN) to about 1 over (Nb₂O₅), so whether a level near an edge is in a real film's gap isn't settled.", "check_against_measurements": "In HSE06, eleven vertical levels in amorphous oxides were 0.9 eV from measured absorption, photoemission and detrapping energies (root mean square), which misses our bar of 0.6, though an absorption also has the attraction that these leave out. The error in a change was 1.2 eV, against 2.1 for predicting none. HSE06's thermodynamic levels in two silicate glasses failed against redox potentials in melts: under 80% of pairs were in order, and changes were worse than predicting none. A melt compensates each charge and these cells don't, and the errors follow the defect's charge, by about 1 eV for each unit.", "definitions": "A level is the Fermi level at which two relaxed charges are equal in energy, whatever barrier lies between them. A vertical level keeps the atoms of its first charge, and has no attraction between electron and hole. Each method's edges are its own highest filled and lowest empty levels of the same cell with nothing added. They can be tail states, and they and the film's own traps can lie on the miscoordinated atoms that a fast quench leaves. U is the level at which a charge gains an electron less that at which it loses one. It is given only at sites where every carrier is on or beside the defect, so its mean needn't be the difference of the mean levels. A carrier counts as spread if under about half of it lies in a sphere of 15 atoms' volume. So small a cell can't hold a shallow, hydrogen-like state. A state with no unpaired electron is spin-restricted. Each method has its own state of each charge, which is the lowest that it found, except that one with a spread carrier has to be 0.7 eV lower to count, and one with a carrier trapped elsewhere 0.5 eV. Charges that weren't tried can be lower, as the film itself can trap further carriers. A bond is any contact within 0.45 Å of the covalent radii's sum that no third atom bridges at over 80°. Formation energies have the Fermi level at the method's own valence edge, and exchange atoms with Cl₂ molecules. They leave out what the glass itself gained, where undoing the defect shows a gain.", "charges_tried": ["+1", "0", "−1"], "sites": 6, "levels": [{"charges": "+1/0", "above_valence_edge_in_hse06_ev": {"mean": 2.72, "standard_deviation": 0.12, "sites": 6}, "below_conduction_edge_in_hse06_ev": {"mean": 1.05, "standard_deviation": 0.21, "sites": 6}, "above_valence_edge_by_site_in_hse06_ev": [2.6, 2.65, 2.65, 2.9, 2.84, 2.65], "above_valence_edge_in_r2scan_ev": {"mean": 1.71, "standard_deviation": 0.15, "sites": 6}}, {"charges": "0/−1", "above_valence_edge_in_hse06_ev": {"mean": 1.36, "standard_deviation": 0.23, "sites": 6}, "below_conduction_edge_in_hse06_ev": {"mean": 2.41, "standard_deviation": 0.34, "sites": 6}, "above_valence_edge_by_site_in_hse06_ev": [1.39, 1.34, 1.63, 1.16, 1.59, 1.05], "above_valence_edge_in_r2scan_ev": {"mean": 0.62, "standard_deviation": 0.21, "sites": 6}}, {"charges": "+1/−1", "above_valence_edge_in_hse06_ev": {"mean": 2.04, "standard_deviation": 0.13, "sites": 6}, "below_conduction_edge_in_hse06_ev": {"mean": 1.73, "standard_deviation": 0.25, "sites": 6}, "above_valence_edge_by_site_in_hse06_ev": [1.99, 2.0, 2.14, 2.03, 2.21, 1.85], "above_valence_edge_in_r2scan_ev": {"mean": 1.17, "standard_deviation": 0.13, "sites": 6}}], "vertical_levels": [{"from_charge": "0", "to_charge": "+1", "above_valence_edge_in_hse06_ev": {"mean": -0.54, "standard_deviation": 0.04, "sites": 2}, "below_conduction_edge_in_hse06_ev": {"mean": 4.3, "standard_deviation": 0.2, "sites": 2}, "above_valence_edge_by_site_in_hse06_ev": [null, -0.51, -0.57, null, null, null], "notes_on_hse06": ["At 4 of the 6 sites there is no value, as a carrier lay away from the defect, the orbital nearest the gap wasn't the defect's, the changed state wasn't found on it, or a calculation failed. The mean leaves such sites out.", "At 2 of the 6 sites it lies within the valence band."]}, {"from_charge": "0", "to_charge": "−1", "above_valence_edge_in_hse06_ev": {"mean": 3.59, "standard_deviation": 0.54, "sites": 6}, "below_conduction_edge_in_hse06_ev": {"mean": 0.17, "standard_deviation": 0.58, "sites": 6}, "above_valence_edge_by_site_in_hse06_ev": [2.93, 3.71, 3.86, 4.3, 3.8, 2.95], "notes_on_hse06": ["At 3 of the 6 sites it lies within the conduction band."]}, {"from_charge": "−1", "to_charge": "0", "above_valence_edge_in_hse06_ev": {"mean": 0.15, "standard_deviation": 0.08, "sites": 3}, "below_conduction_edge_in_hse06_ev": {"mean": 3.53, "standard_deviation": 0.08, "sites": 3}, "above_valence_edge_by_site_in_hse06_ev": [0.23, null, 0.13, null, 0.07, null], "notes_on_hse06": ["At 3 of the 6 sites there is no value, as a carrier lay away from the defect, the orbital nearest the gap wasn't the defect's, the changed state wasn't found on it, or a calculation failed. The mean leaves such sites out."]}], "u_by_charge_in_hse06_ev": {"0": {"mean": -1.36, "standard_deviation": 0.27, "sites": 6}}, "states_in_hse06": [{"charge": "+1", "sites_by_where_its_carriers_lie": {"on or beside the defect": 6}, "sites_where_it_is_the_lowest_of_the_charges_tried_somewhere_in_the_gap": 6, "sites_by_unpaired_electrons": {"0": 6}, "sites_with_a_new_bond_between_anions": {"Cl–O": 6}, "bonds_of_the_added_Cl": {"O": {"mean_number": 1.0, "mean_length_angstrom": 1.65}, "W": {"mean_number": 0.2, "mean_length_angstrom": 2.89}}, "formation_energy_in_hse06_ev": {"mean": -1.69, "standard_deviation": 0.16, "sites": 6}, "formation_energy_in_r2scan_ev": {"mean": -1.02, "standard_deviation": 0.15, "sites": 6}}, {"charge": "0", "sites_by_where_its_carriers_lie": {"on or beside the defect": 6}, "sites_where_it_is_the_lowest_of_the_charges_tried_somewhere_in_the_gap": 0, "sites_by_unpaired_electrons": {"1": 6}, "sites_by_element_with_most_spin": {"Cl": 5, "O": 1}, "spin_on_the_added_Cl_where_the_state_has_unpaired_electrons": {"mean": 0.65, "standard_deviation": 0.16, "sites": 6}, "bonds_of_the_added_Cl": {"W": {"mean_number": 1.0, "mean_length_angstrom": 2.68}}, "formation_energy_in_hse06_ev": {"mean": 1.02, "standard_deviation": 0.16, "sites": 6}, "formation_energy_in_r2scan_ev": {"mean": 0.69, "standard_deviation": 0.18, "sites": 6}}, {"charge": "−1", "sites_where_it_is_the_lowest_of_the_charges_tried_somewhere_in_the_gap": 6, "sites_by_unpaired_electrons": {"0": 6}, "bonds_of_the_added_Cl": {"W": {"mean_number": 1.3, "mean_length_angstrom": 2.49}}, "formation_energy_in_hse06_ev": {"mean": 2.38, "standard_deviation": 0.19, "sites": 6}, "formation_energy_in_r2scan_ev": {"mean": 1.31, "standard_deviation": 0.23, "sites": 6}}], "film": {"cells": 6, "atoms_in_a_cell": {"O": 81, "W": 27}, "atoms_of_all_its_cells_by_number_of_bonds_in_r2scan": {"O": {"1": 110, "2": 355, "3": 20, "4": 1}, "W": {"4": 9, "5": 70, "6": 83}}, "density_in_r2scan_rvv10_g_per_cm3": 5.28, "static_dielectric_constant_in_r2scan": 15.91, "electronic_dielectric_constant_in_r2scan": 3.56, "gap_in_hse06_ev": 3.77, "gap_in_r2scan_ev": 2.71, "cells_found_to_trap_one_hole_stably_with_nothing_added_in_hse06": "6 of 6", "level_of_that_hole_above_valence_edge_in_hse06_ev": {"mean": 0.99, "standard_deviation": 0.1, "sites": 6}, "cells_found_to_trap_one_electron_stably_with_nothing_added_in_hse06": "6 of 6", "level_of_that_electron_above_valence_edge_in_hse06_ev": {"mean": 3.38, "standard_deviation": 0.18, "sites": 6}}, "run_times": ["a batch of r²SCAN relaxations in our DFT code, 132 runs (108 to 109 atoms): 14 to 1,410 s each on 16 vCPUs (AMD EPYC).", "a batch of HSE06 relaxations in our DFT code, 34 runs (2 to 109 atoms): 10 to 956 s each on 16 vCPUs (AMD EPYC).", "a batch of HSE06 single points in our DFT code, 6 runs (109 atoms): 174 to 8,490 s each on 16 vCPUs (AMD EPYC)."]}